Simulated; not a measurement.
{"formula": "Cu5Ge", "space_group": "R32", "property": "relaxed structure and formation energy", "method": {"name": "r²SCAN", "program": "dft", "known_error": "On alloys and other crystals with few anions or none in our tests, it missed measured formation enthalpies by 0.05 eV per atom and volumes by 1.5% on average. Its competing phases and elements may have used one too. Put on one zero, their energies agreed within 0.13 meV per atom in nine of ten, but about one magnetic run in fifty ended in another state."}, "notes": ["A learned potential took the relaxation's first steps, and DFT finished it. No distortion of lower symmetry was looked for, except any that an order of spins or orbitals brings, so the crystal may be unstable against one.", "The hull is built from a list of measured and predicted phases of these elements, in the same method. Most of those were relaxed by a learned potential and then loosely by DFT, which in a few left the potential's cell as it was.", "In our tests the cohesive energies of 22 transition metals missed by 0.4 eV per atom on average, and a compound carries its elements' errors in proportion.", "The states at the Fermi level are averaged over about 0.1 eV.", "A label such as Cu1 counts that element's sites, in the structure's order.", "The formation energy is relative to fcc Cu and diamond Ge."], "structure": {"cell": {"a": 4.46, "c": 12.546}, "sites": [["Cu", "6c", 0, 0, 0.1667], ["Cu", "9d", 0.3321, 0, 0], ["Ge", "3b", 0, 0, 0.5]], "relaxed_in": "r²SCAN", "before_relaxation": {"source": "a calculated one, made by putting other elements into a structure from the Materials Project or the Crystallography Open Database and relaxing it with the learned potential PET-OMat", "space_group": "R32", "cell": {"a": 4.511, "c": 12.633}, "sites": [["Cu", "6c", 0, 0, 0.166], ["Cu", "9d", 0.3337, 0, 0], ["Ge", "3b", 0, 0, 0.5]]}}, "values": {"formation_energy_eV_per_atom": 0.009, "energy_above_hull_meV_per_atom": 9, "cohesive_energy_eV_per_atom": 3.88, "band_gap_eV": 0.0, "states_at_fermi_level_per_eV_per_atom": 0.29, "unenhanced_sommerfeld_coefficient_mJ_per_K2_per_mol_of_atoms": 0.68, "density_g_per_cm3": 9.0, "volume_Å3_per_atom": 12.01, "magnetic_order": "none", "dimensions_of_bonding": 3, "is_polar": false, "nearest_neighbours_Å": {"Cu–Cu": 2.56, "Cu–Ge": 2.57}, "neighbours": {"Cu1": "9 Cu (3 at 2.56, 3 at 2.57 and 3 at 2.58 Å) and 3 Ge at 2.58 Å [anticuboctahedron]", "Cu2": "10 Cu (2 at 2.56, 4 at 2.57 and 4 at 2.58 Å) and 2 Ge at 2.57 Å [anticuboctahedron]", "Ge": "12 Cu (6 at 2.57 and 6 at 2.58 Å) [anticuboctahedron]"}, "lowest_mixture_of_other_formulas": [{"formula": "Cu", "share_of_atoms": 0.833}, {"formula": "Ge", "share_of_atoms": 0.167}], "energy_above_that_mixture_meV_per_atom": 9}, "notes_on_the_results": {"notes": ["Another structure of this formula, one from Alexandria in space group C2/m, lies 7 meV per atom above the crystal.", "No lower state came from starting with parallel spins."]}, "run_times": {"relaxation_and_ground_state": ["The learned potential PET-MAD, first guess at the structure, which DFT may not use (6 atoms): 11 s on 4 vCPUs (AMD EPYC).", "r²SCAN single point, 5 runs (6 atoms): from 8 s (448 k-points, light settings) to 14 s (11×11×11 k-mesh) on 4 vCPUs (AMD EPYC), summing to 53 s.", "r²SCAN relaxation (6 atoms, 675 k-points, 6 steps): 12 s on 4 vCPUs (AMD EPYC).", "r²SCAN relaxation (6 atoms, 11×11×11 k-mesh, 5 steps): 11 s on 16 vCPUs (AMD EPYC).", "r²SCAN single point with band energies (6 atoms, 9×9×9 k-mesh, bands at 360 k-points): 20 s on 4 vCPUs (AMD EPYC).", "Together these used 9.3 vCPU-minutes."]}}